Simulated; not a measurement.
{"fragment": "SiI2", "formula": "SiI2", "covered_by": "Si*, 24 in the cell, or 15.6 a nm²", "face": "NbSi₂(10-12)", "about": "Part of a network of reactions for the thermal atomic layer deposition of NbSi2 on itself. The slab was cut from the crystal at rev-vdW-DF2's lattice (a = 4.810, c = 6.607 Å), and is 7.6 Å thick, with its lowest 52% of atoms held and Si outermost. In rev-vdW-DF2 it had the lowest surface energy, by only 1 to 3%, of 24 endings of 6 low-index faces that aren't polar, each in its smallest cell, at chemical potentials midway between those of the film's equilibria with its two neighbouring solids. In rev-vdW-DF2's tests of this slab with Cl, CO and an adatom, a finer k-mesh than the energies' moved an energy of adsorption by up to 0.006 eV (0.5%), a wider cell (where the site was the same) by 0.01 eV (1.0%), and more held layers by 0.03 eV (2.5%), where the percentages are of those energies' mean size.", "method": "Plane-wave PAW DFT in our DFT code. rev-vdW-DF2 made the structures and vibrations, from starts that learned potentials proposed, and r²SCAN+rVV10, optB88-vdW and RPBE are single points on those structures. optB88-vdW is close kin to rev-vdW-DF2, so their agreement shows little. RPBE has no dispersion, so it binds large fragments too weakly, to the slab and to each other. A star marks what is adsorbed. Energies are electronic, with no zero-point energy unless they say so. PET-MAD ran with D3 dispersion. The slab is Nb27Si60, with its lowest 45 atoms held, in a cell of 1.53 nm² by 27.5 Å, with a dipole correction. Its k-mesh is 2×2 shifted for structures and 3×3 shifted for energies, which are extrapolated from a Gaussian smearing of 0.2 eV. Each energy had a search for lower electronic states. rev-vdW-DF2's also tested for a magnet, and the other methods have spin only where it found one. In a bond or a structure the slab's atoms are marked (s) and the layer's (l), and z is from the slab's highest atom under the layer alone. Atoms count as bonded within 1.22 times the sum of their covalent radii plus 0.1 Å, and hollows of different stacking aren't told apart. Wavenumbers are with the slab held still, so by the reduced mass the stretch of a bond to one of its atoms is too low, by up to about half where that atom is much the lighter. The layer is held still too, so the stretch of a heavy atom's bond to one of its light atoms can be several times too low. The layer serves as the surface. Its atoms stay near their places in the lowest arrangement found in which all touch the slab, and none of the slab's moves by over about 1.8 Å. Each energy is taken against that layer alone. Whatever the equation names is added to the whole layer. Whether such a layer would form, or last at a process's temperature, isn't tested here.", "the_layer_alone_in_rev-vdW-DF2": {"copies_by_their_bonds": {"Si to 1 Nb and 1 Si": 9, "Si to 1 Si": 5, "Si to 1 Nb and 3 Si": 3, "Si to 2 Nb and 1 Si": 2, "Si to 2 Nb and 2 Si": 2, "Si to 2 Nb and 4 Si": 1, "Si to 1 Nb and 2 Si": 1, "Si to 2 Si": 1}, "contacts_of_bonding_length_between_copies": {"Si–Si": 39}, "it_rebuilds_the_face": "It moves atoms of the slab by up to about 0.9 Å."}, "known_errors": ["Against 9 binding energies of H, O and small molecules on Ru, Rh and Ir, derived from measurements, the mean absolute error was 0.33 eV (29% of the mean size) in rev-vdW-DF2, 0.49 (43%) in r²SCAN+rVV10, 0.33 (29%) in optB88-vdW and 0.29 (25%) in RPBE. In rev-vdW-DF2, all of them were too strong. RPBE's error is mostly that of NH₃ and two alkanes, which it binds too weakly or not at all. In rev-vdW-DF2, 7 differences between them of over 0.2 eV (0.61 on average) were 25% off, and 100% had the right sign. So rev-vdW-DF2 missed our pass mark (0.2 eV and 25%, with differences under 50% off and 85% right in sign). Trends between faces are barely tested. No measured case had a halogen, a precursor or a large ligand, or was on Mo or a compound.", "That check is of clean faces. Among spectators only two values were checked, water's binding among O on Ru and CO's barrier to burning among O on Rh (with 0.44 of a layer, against the measured 0.5), and the mean absolute error was 0.18 eV (20% of the mean size) in rev-vdW-DF2, 0.33 (37%) in r²SCAN+rVV10, 0.18 (21%) in optB88-vdW and 0.27 (30%) in RPBE. These are too few for a pass.", "A lower arrangement may exist. A fragment that is no step's reactant has seldom had such a start.", "Of 161 random states and tops on covered faces, a search twice as long from another seed found one lower by over 0.1 eV for 29 (18%), by 1.12 eV at most, and only a higher one for 25. It found one for 1 of the 2 that had none.", "In 14 random cases with no spin in the narrower cells, VASP's r²SCAN+rVV10 gave the saddles' heights over their two ends within 0.008 eV of this program's on average (1.0% of their mean size), and 0.04 eV at worst."], "search": "The learned potential PET-MAD relaxed 112 starts, and then 64 changes to the lowest. Another learned potential relaxed the lowest again, with more starts. DFT relaxed 4 of the proposed structures.", "reaction": "SiI2(g) → SiI2*", "its_energy_eV": {"covered": {"rev-vdW-DF2": -2.56, "r²SCAN+rVV10": -2.89, "optB88-vdW": -2.93, "RPBE": -1.41, "range": "1.52 eV, 62% of their mean size (0.37 eV without RPBE)", "signs": "agree"}}, "in_rev-vdW-DF2": {"bonded": "I to 1 Si; Si to 2 Si", "bonds_to_the_slab_Å": {"I1–Si(l)": [2.9], "Si2–Si(l)": [2.4, 2.4]}, "own_bonds_Å": {"I1–Si2": 2.64, "Si2–I3": 2.51}, "bader_charge_e": -0.27, "bader_charges_e": {"I1": -0.34, "Si2": 0.51, "I3": -0.44}, "work_function_eV": {"the_layer_alone": 4.73, "with_it": 4.8}, "wavenumbers_cm-1": "29 32 48 63 77 92 250 328 338", "structure_Å": "I1 0.00 0.00 4.76; Si2 0.80 -2.14 3.44; I3 1.80 -3.44 5.34; Si(l) -1.18 1.23 2.41; Si(l) -1.32 -2.94 2.65; Si(l) 2.56 -1.65 1.89"}, "notes": ["So that value says nothing of the layer's effect, and isn't given."], "doubts": ["Some of these results are doubtful; see the notes after them."], "notes_on_the_results": {"doubts": ["SiI2* moves distant atoms of the slab or the layer by up to 1.21 Å, so its energy may include a change of the face itself.", "In rev-vdW-DF2 2 of 4 starts of SiI2* didn't stay as they were. The lowest of those moved an atom of the surface by 2.1 Å, 0.35 eV below the given state, which may be short-lived.", "The layer itself may not last. In rev-vdW-DF2 a structure of it in which a copy rose out of contact with the slab lay 0.68 eV lower, and was set aside."]}, "run_times": ["a search for a fragment's layers with the learned potential PET-MAD (120 atoms): 4,608 s on 16 vCPUs (AMD EPYC).", "anneals by molecular dynamics, and relaxations with a learned potential, and not DFT (111 atoms): 106 s on one shared H100.", "relaxations with a learned potential, and not DFT, 2 runs (111 to 114 atoms): 2 to 14 s each on one shared H100.", "rev-vdW-DF2 relaxation of a slab in our DFT code, 12 runs (111 to 114 atoms): 88 to 284 s each on 16 vCPUs (AMD EPYC, Intel Xeon).", "rev-vdW-DF2 single point on a slab in our DFT code, with a search for lower electronic states, 4 runs (111 to 114 atoms): 32 to 546 s each on 16 vCPUs (AMD EPYC, Intel Xeon).", "a search for a fragment's poses with the learned potential PET-MAD (114 atoms): 853 s on 16 vCPUs (Intel Xeon).", "r²SCAN+rVV10 single point on a slab in our DFT code, with a search for lower electronic states, 2 runs (111 to 114 atoms): 132 to 578 s each on 16 vCPUs (AMD EPYC, Intel Xeon).", "optB88-vdW single point on a slab in our DFT code, with a search for lower electronic states, 2 runs (111 to 114 atoms): 57 to 296 s each on 16 vCPUs (AMD EPYC, Intel Xeon).", "RPBE single point on a slab in our DFT code, with a search for lower electronic states, 2 runs (111 to 114 atoms): 92 to 99 s each on 16 vCPUs (Intel Xeon).", "rev-vdW-DF2 force constants of an adsorbate by finite differences in our DFT code (114 atoms): 923 s on 16 vCPUs (Intel Xeon)."]}